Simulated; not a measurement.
{"formula": "LaMg4Cu", "space_group": "P-62m", "property": "optical response and colour of a metal", "method": {"name": "r²SCAN", "program": "dft", "known_error": "In our tests on 21 metals, its reflectance near 633 nm missed the measured one by 4 percentage points in the median, but by 19 to 28 in copper, TiN and AuAl₂, and in an earlier test by 38 in VN."}, "notes": ["The spectrum is that of independent particles, without local fields or spin–orbit coupling. The free electrons' damping isn't calculated, but taken as 0.1 eV. The transitions between bands are smeared by 0.1 eV, and their lifetimes, which would smooth peaks and dips, are left out.", "A reflectance is a flat surface's at normal incidence, and the colour is that of its mirror reflection in daylight. They and ε are means over polarisations. The film is free-standing and has that mean ε, and the sunlight is AM1.5G. The sphere is far smaller than the wavelength, and a value for a range is a mean over photon energy.", "r²SCAN misplaces the f levels of La, so the transitions from or to them are unreliable.", "The lowest plasmon is taken as the first energy at which ε₁ rises through zero with an ε₂ under 2, or under 5 if that zero is sharp. The strongest peak of energy loss can lie far higher. Over 8 eV ε₁ often grazes zero, so the plasmon can be many eV wide, and another zero could have counted. Its energy hasn't been tested against measurement."], "caution": "The crystal's structure or ground state is in some doubt; see the notes after the results.", "values": {"unscreened_plasma_energy_of_free_electrons_eV": 3.26, "least_unscreened_plasma_energy_over_polarisations_eV": 2.32, "polarisation_of_plasmon_and_onset": "along c", "lowest_plasmon_eV": 11.25, "interband_onset_eV": null, "reflectance_percent": {"450 nm": 57, "550 nm": 67, "633 nm": 67, "650 nm": 68}, "permittivity_at_633_nm": {"ε1": -12, "ε2": 17}, "interband_ε2": {"0.5 eV": 77, "0.75 eV": 57, "1 eV": 38, "1.25 eV": 31, "1.5 eV": 27, "2 eV": 16, "3 eV": 8.5, "5 eV": 3.9}, "plasmonic_quality_−ε1/ε2_at_633_nm": 0.7, "colour_CIELAB": {"L*": 85, "a*": -2, "b*": 7, "C*": 7}, "sunlight_absorbed_by_an_opaque_piece_percent": 33, "daylight_through_a_10_nm_film_percent": 28, "width_of_hyperbolic_range_eV": 0.0, "absorption_of_a_small_sphere_in_water_um2_per_um3": {"400 to 700 nm": 22, "700 to 1350 nm": 4.5}, "mean_interband_ε2_from_800_to_2500_nm": 43}, "structure": {"cell": {"a": 10.294, "c": 4.562}, "sites": [["La", "3f", 0.4067, 0, 0], ["Mg", "3f", 0.748, 0, 0], ["Mg", "3g", 0.1646, 0, 0.5], ["Mg", "6k", 0.1838, 0.7035, 0.5], ["Cu", "1a", 0, 0, 0], ["Cu", "2c", "1/3", "2/3", 0]], "relaxed_in": "r²SCAN", "starting_structure": "a calculated one from the Materials Project"}, "ground_state": {"method": "r²SCAN", "program": "dft", "energy_above_hull_meV_per_atom": 11, "magnetic_order": "none"}, "notes_on_the_results": {"notes": ["The free electrons' plasma energy is 3.26 eV (2.3 across c and 4.6 along c). The plasmon is given for light polarised along c, where the crystal conducts best. With the transitions between bands, the lowest plasmon lies at 11.25 eV, where that polarisation's ε₁ rises through zero and ε₂, with the free electrons' part, is 0.27.", "For light polarised along c, the ε₂ of the transitions between bands is already over 1 at 0.3 eV, the lowest energy that is looked at, so no onset is given. A clear window, in which it stays under 1 just above the plasmon, is looked for only where the plasmon lies under 5 eV.", "The absorption of a small sphere of it in water has no strong, clear peak between 0.5 and 5 eV, but rises to 130 μm² per μm³ by 5 eV. The sphere's plasmon needs ε₁ near −3.5 and a small ε₂.", "The remaining notes are on the crystal's structure and ground state.", "Learned potentials relaxed some other structures of this formula and put them higher, and DFT didn't calculate them, so one may still be lower."]}, "run_times": {"this_property": ["r²SCAN single point with independent-particle optics (18 atoms, 250 k-points, 153 empty bands): 53 min on 4 vCPUs (AMD EPYC)."]}}